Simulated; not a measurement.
{"formula": "Pt4AgAu4", "space_group": "I4/mmm", "property": "Mössbauer parameters", "of": {"nucleus": "197Au"}, "method": {"name": "r²SCAN", "program": "dft", "known_error": "Those of linear gold(I) were 11 to 38% too small, and those of square-planar gold(III) up to 1.9 mm/s off, most of all where the measured one is near zero."}, "notes": ["Spin–orbit coupling is left out, which can move the gradients at and beside Pt and Au. In our tests it moved some heavy elements' by next to nothing, and Bi's in Bi₂Se₃ by over half."], "structure": {"cell": {"a": 8.652, "c": 3.943}, "sites": [["Pt", "8i", 0.339, 0, 0], ["Ag", "2a", 0, 0, 0], ["Au", "8h", 0.333, 0.333, 0]], "relaxed_in": "r²SCAN", "starting_structure": "a calculated one from the Alexandria database"}, "values": {"sites": {"Au": {"isomer_shift_mm_per_s": null, "quadrupole_splitting_mm_per_s": -0.48, "Vzz_1e21_V_per_m2": -4.42, "asymmetry": 0.34, "Vzz_axis": "at right angles to c"}}}, "ground_state": {"method": "r²SCAN", "program": "dft", "energy_above_hull_meV_per_atom": 43, "magnetic_order": "none"}, "notes_on_the_results": {"notes": ["The parameters are for atoms at rest. Velocities are for the γ ray of 77.3 keV. The splitting has the sign of eQVzz, for the ground level's tabulated quadrupole moment Q of +547 mb (Stone, IAEA, INDC(NDS)-0833, 2021).", "At Au the isomer shift comes out as −0.35 mm/s.", "By Löwdin's projections in the DFT code, Au's d orbitals hold 9.72 electrons, and dxy + dx²−y² − (dxz + dyz)/2 − dz² is +0.03, with z along the axis of Vzz. These counts move charge from anions to cations, so they compare only between sites with like neighbours, and to about 0.03 electron. A positive imbalance makes Vzz more positive, but uneven p orbitals, which aren't counted, often outweigh it.", "The isomer shift is against a source in Pt, from the density at the nucleus by a straight line that is fitted to the measured shifts of 12 sites. It misses those by nearly a fifth of their range, so the shift isn't given as a value."]}, "run_times": {"this_property": ["r²SCAN single point with electric field gradients (9 atoms, 3,000 k-points): 56 s on 4 vCPUs (Intel Xeon).", "r²SCAN single point with electric field gradients on a coarser k-mesh as a check (9 atoms, 1,296 k-points): 74 s on 4 vCPUs (Intel Xeon).", "r²SCAN single point (9 atoms, 648 k-points): 59 s on 4 vCPUs (Intel Xeon).", "Together these used 13 vCPU-minutes."]}}